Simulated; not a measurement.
{"formula": "Li3CeSc2Te6", "space_group": "C2/m", "property": "magnetic ground state among collinear orders", "method": {"name": "r²SCAN+rVV10", "program": "dft", "known_error": "On compounds of Ce, Yb and the actinides in our tests, it told rightly whether a magnet has a net moment or is an antiferromagnet in 29 of 41, and gave moments to 30 of 43 that have no magnetic order. Its competing phases and elements may have used any of our builds. Put on one zero, their energies agreed within 0.13 meV per atom in nine of ten, but about one magnetic run in fifty ended in another state."}, "notes": ["The moments are spins alone, and a site's is that within a sphere whose radius is about 0.4 of its atom's shortest bond.", "The values with spin–orbit coupling rest on a further run, with no atom moved and the spins started along c. All the others leave it out. A small change in Ce's spin doesn't show that the coupling matters little.", "r²SCAN leaves the 4f electron of trivalent Ce at the Fermi level, which can make an insulator a metal. A partly filled 4f shell has several states in r²SCAN, and a calculation can end in one that is up to 0.1 eV per atom above the lowest.", "Beside the open 4f shell of trivalent Ce, Eu or Yb, the gap in r²SCAN+rVV10 usually opens at the 4f levels, and was 4 to 8 times too narrow in our tests on five oxides.", "The moment on Ce is the spin alone, without the orbital moment, which opposes the spin and is usually larger."], "caution": "Some of these results are doubtful; see the notes after them.", "structure": {"cell": {"a": 7.391, "b": 12.81, "c": 7.379, "beta": 109.61}, "sites": [["Li", "2a", 0, 0, 0], ["Li", "4g", 0, 0.3377, 0], ["Ce", "2d", 0, 0.5, 0.5], ["Sc", "4h", 0, 0.1674, 0.5], ["Te", "4i", 0.2293, 0, 0.7506], ["Te", "8j", 0.2392, 0.1772, 0.2507]], "relaxed_in": "r²SCAN+rVV10", "starting_structure": "a calculated one from the Alexandria database"}, "values": {"magnetic_order": "antiferromagnetic", "kind_of_order_is_decided_in_this_method": false, "net_moment_μB_per_formula_unit": 0.0, "site_moments_μB": {"Ce": [1.04, -1.04]}, "with_spin_orbit": {"sizes_of_spin_moments_μB": {"Ce": 1.03}}, "without_it_on_the_same_k_points": {"sizes_of_spin_moments_μB": {"Ce": 1.04}}, "list_of_orders": [{"order": "the ground state's order (spins opposed in 3/4 of the Ce–Ce pairs at 7.39 Å)", "energy_meV_per_magnetic_atom": -54}, {"order": "spins opposed in 1/4 of the Ce–Ce pairs at 7.39 Å", "energy_meV_per_magnetic_atom": -0.9}, {"order": "spins opposed in half of the Ce–Ce pairs at 7.39 Å", "energy_meV_per_magnetic_atom": -0.6}, {"order": "parallel spins", "energy_meV_per_magnetic_atom": 0}]}, "ground_state": {"method": "r²SCAN+rVV10", "program": "dft", "energy_above_hull_meV_per_atom": 28}, "notes_on_the_results": {"notes": ["By their coarse meshes of k-points, the list's energies can be several meV off.", "The magnetic order is undecided, since the lowest states are too close to rank with confidence. One of them has a net moment of 1.0 μB per formula unit, and the values are for another. Spins are opposed in 3/4 of the Ce–Ce pairs at 7.39 Å and in none at 8.51 Å. The spins form alternating (1 1 −1) layers, 5.5 Å apart. With its spins parallel, the net moment is 1.00 μB per formula unit, which counts the spin outside the spheres too.", "This is the lowest state found from seven collinear starts. The list's distances and energies, per Ce, are from rougher runs with fewer k-points, on the structure relaxed from parallel spins. With the full k-points, and relaxed only where that promised a gain, this state lies 0.9 meV per Ce below parallel spins. Relaxing this order promised next to no gain, so its structure is the one to which the parallel start relaxed. The list leaves out further states, from −0.8 up.", "The list's differences are far larger than the final runs', so its states probably have other fillings of the orbitals, and those differences aren't couplings of the spins."]}}